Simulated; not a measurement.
{"formula": "CsGaNpBr6", "space_group": "P312", "property": "Bader charges", "method": {"name": "r²SCAN+U (U = 1 eV on Np), with Bader's analysis of the density", "program": "our DFT code", "known_error": "In our tests on over 100 crystals, our DFT code's and VASP's mean charges of an element differed by 0.01 e in the median, and by about 0.3 e at most, in perchlorates, where our DFT code's match a calculation with all the electrons."}, "notes": ["A Bader charge is not an oxidation state: in a salt it's usually smaller, and in an alloy it also counts how the atoms share the space.", "Our own script averages the atoms' charges, and gives any maximum of the density on a bond between two like atoms of a non-metal or metalloid to those atoms.", "The values leave out spin–orbit coupling.", "The remaining notes are on the crystal's structure and ground state.", "The ground state's moments on neptunium are the spins alone, without the orbital moments that spin–orbit coupling brings. The real moments on neptunium, and their order, may be quite different, or they may vanish.", "r²SCAN+U can choose the wrong magnetic order, or give one to a crystal that really has none."], "caution": "The crystal's structure or ground state is in some doubt; see the notes after the results.", "structure": {"cell": {"a": 7.759, "c": 7.652}, "sites": [["Cs", "1a", 0, 0, 0], ["Ga", "1d", "1/3", "2/3", 0.5], ["Np", "1f", "2/3", "1/3", 0.5], ["Br", "6l", 0.3855, 0.0289, 0.7083]], "relaxed_in": "r²SCAN+U (U = 1 eV on Np)", "starting_structure": "a calculated one from the Alexandria database"}, "values": {"mean_charges_e": {"Cs": 0.89, "Ga": 0.71, "Np": 2.17, "Br": -0.63}, "mean_basin_volumes_Å3": {"Cs": 41.3, "Ga": 24.1, "Np": 19.8, "Br": 42.6}}, "ground_state": {"method": "r²SCAN+U", "program": "our DFT code", "energy_above_hull_meV_per_atom": 170, "magnetic_order": "ferromagnetic", "kind_of_order_is_decided_in_this_method": false}, "notes_on_the_results": {"notes": ["The basins leave out 15% of the cell, where the density is under 0.001 electrons per bohr³.", "The remaining notes are on the crystal's structure and ground state.", "The magnetic order is undecided, since the lowest states are too close to rank with confidence. The spins lie 7.7 Å or more apart and hardly couple, so they would be paramagnetic at all but the lowest temperatures.", "The gap depends on the order: in r²SCAN+U and on the same k-points, another state, with opposed spins and no net moment, has a gap that is 0.07 eV wider."]}, "run_times": {"this_property": ["Our DFT code, r²SCAN+U single point with Bader charges (9 atoms, 192 k-points, spin-polarised): 28 s on 16 vCPUs (Intel Xeon)."]}}